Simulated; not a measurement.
{"formula": "Fe8Si2B3", "space_group": "Pmmn", "property": "electric field gradients and quadrupole couplings", "method": {"name": "r²SCAN", "program": "dft", "known_error": "In our tests on 74 crystals, none a known magnet or with a U, 83 quadrupole couplings lay typically 10% from the measured ones, but small ones can be far off, and in four salts with nearly degenerate d orbitals Fe's Mössbauer splittings were mostly 1.6 to 3 times too large."}, "notes": ["The gradients are for atoms at rest. Vzz is the tensor's principal value of largest size. A coupling is the size of eQVzz/h, for the isotope's tabulated quadrupole moment Q (Stone, IAEA, INDC(NDS)-0833, 2021). A site's number counts its element's sites in the structure's order.", "The gradients are those of the magnetic state, whose order, uneven filling of the orbitals or slight distortion can give a site a gradient or an asymmetry that the structure's symmetry forbids. Where it makes a site's atoms differ, the largest is given. An NQR line leaves out the hyperfine field of that order, which would split it.", "The remaining notes are on the crystal's structure and ground state.", "r²SCAN puts the magnetic metals Cr, Fe and Co too low in energy beside many of their compounds, so one that has been made can seem unstable, most of all where that element is among its competing phases.", "r²SCAN can give a metal moments that are too large, or that the real one lacks, and can choose the wrong order."], "structure": {"origin_choice": 2, "cell": {"a": 2.91, "b": 14.718, "c": 6.023}, "sites": [["Fe", "2a", 0.25, 0.25, 0.0655], ["Fe", "2b", 0.25, 0.75, 0.2933], ["Fe", "4e", 0.25, 0.0301, 0.1955], ["Fe", "4e", 0.25, 0.1104, 0.6411], ["Fe", "4e", 0.25, 0.6628, 0.6654], ["Si", "4e", 0.25, 0.6216, 0.0413], ["B", "2a", 0.25, 0.25, 0.4611], ["B", "4e", 0.25, 0.5303, 0.5381]], "relaxed_in": "r²SCAN", "starting_structure": "a guess, made by putting other elements into a known structure and scaling its cell"}, "values": {"sites": {"Fe1": {"Vzz_1e21_V_per_m2": 4.61, "asymmetry": 0.31}, "Fe2": {"Vzz_1e21_V_per_m2": -2.05, "asymmetry": 0.43}, "Fe3": {"Vzz_1e21_V_per_m2": -2.08, "asymmetry": 0.26}, "Fe4": {"Vzz_1e21_V_per_m2": -2.36, "asymmetry": 0.51}, "Fe5": {"Vzz_1e21_V_per_m2": 3.75, "asymmetry": 0.54}, "Si": {"Vzz_1e21_V_per_m2": 3.42, "asymmetry": 0.53}, "B1": {"Vzz_1e21_V_per_m2": -0.35, "asymmetry": 0.08, "Vzz_axis": "along a", "isotope": "11B", "quadrupole_coupling_size_MHz": 0.34, "highest_NQR_line_MHz": 0.17}, "B2": {"Vzz_1e21_V_per_m2": 0.28, "asymmetry": 0.55, "Vzz_axis": "at 80° to its shortest bond (to B)", "isotope": "11B", "quadrupole_coupling_size_MHz": 0.277, "highest_NQR_line_MHz": 0.146}}}, "ground_state": {"method": "r²SCAN", "program": "dft", "energy_above_hull_meV_per_atom": 20, "magnetic_order": "ferromagnetic"}, "notes_on_the_results": {"notes": ["By Löwdin's projections, B1's p orbital along the axis of Vzz holds 0.97 electrons, and the two across it 0.99 each on average; B2's p orbital along the axis of Vzz holds 0.98 electrons, and the two across it 0.94 each on average. These counts move charge from anions to cations, so they compare only between sites with like neighbours, and to about 0.03 electron. In our tests an imbalance of under 0.2 electron followed the gradient poorly.", "At Fe1, Fe2, Fe3, Fe4, Fe5 and Si, a coarser mesh of k-points may change the gradient by up to a quarter, or by 0.04 × 10²¹ V/m² where it is small."]}, "run_times": {"this_property": ["r²SCAN single point with electric field gradients, 2 runs (26 atoms, spin-polarised): 69 s (200 k-points) and 91 s (420 k-points) on 16 vCPUs (AMD EPYC).", "r²SCAN single point (26 atoms, 378 k-points, spin-polarised): 1.9 min on 16 vCPUs (AMD EPYC).", "Together these used 73 vCPU-minutes."]}}